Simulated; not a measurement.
{"material": "amorphous Zn₄₆Sn₂₆Ga₁₇In₁₁ oxide", "family": "amorphous oxide semiconductors", "design": {"base": "Zn", "second": "In", "second_percent": 11, "third": "Sn", "third_percent": 26, "fourth": "Ga", "fourth_percent": 17}, "nominal_atomic_percent": {"Ga": 7.08, "In": 4.58, "O": 58.33, "Sn": 10.83, "Zn": 19.17}, "method": "One cell of this glass, which learned potentials quenched from the melt and DFT then relaxed. One cell's values scatter about the glass's. Springs kept the hot anions from pairing. So fast a quench leaves more disorder than a real glass has, and the composition may really crystallise or unmix. VASP then calculated the cells in r²SCAN+rVV10 at one k-point, without spin. A cell counts as relaxed if no force is over 0.15 eV/Å. A learned potential proposes how the ions follow a strain or a field, and directions in which it slides are pinned. That can leave one cell's modulus a fifth too high. The moduli are Voigt's averages, an upper bound. Neighbours are counted within 1.32 times the cation's usual distance to its three nearest anions, and their means are over the cations. The mean bond length averages each kind of bond's median. The formation energy is from the elements' crystals and molecules, whose runs had their own cutoff and k-meshes, with no correction. The electrons' responses are plain r²SCAN's. The spectrum is of independent electrons on a finer mesh, with the empty bands raised by HSE06's shift. Tauc's line is fitted where α is 30,000 to 200,000 per cm, and no gap is given where it ends well below the cells' lowest transitions. The index is at 633 nm, from ε∞ in a finite field, with that spectrum's dispersion.", "check_against_measurements": {"summary": "Against measurements on dense films and bulk glasses of oxides and oxynitrides, this method's mean error, and its root-mean-square error in a change, were: density 1% low and 5% (45 cases); Young's modulus 18% low and 21% (29 cases); index 1% high and 3% (34 cases); dielectric constant κ 3% low and 37% (76 cases); Tauc gap 13% low and 23% (31 cases, and 1 with no value). Over amorphous materials of all sorts, they were 1% high and 2% for 50 bond lengths, and 1% high and 13% for 53 coordination numbers. No formation energy or thermal conductivity was compared.", "properties": {"density": {"bar": "met", "least_change_taken_as_resolved": "12%"}, "Young's modulus": {"bar": "missed, with an error in a change of 21% (23% among films), against a bar of 11% and 64% for predicting no change", "least_change_taken_as_resolved": "26%"}, "refractive index": {"bar": "missed, with an error in a change of 4.1% among films, against a bar of 3.5% and 19% for predicting no change", "least_change_taken_as_resolved": "7%"}, "dielectric constant κ": {"bar": "missed, with an error in a change of 37% (45% among films), against a bar of 15% and 90% for predicting no change", "least_change_taken_as_resolved": "57%"}, "mean bond length": {"bar": "missed, with an error in a change of 2.7% among films, against a bar of 2% and 22% for predicting no change", "least_change_taken_as_resolved": "4%"}, "mean coordination number": {"bar": "missed, with an error in a change of 13% (15% among films), against a bar of 10% and 69% for predicting no change", "least_change_taken_as_resolved": "17%"}}}, "atoms_in_the_cell": {"Ga": 7, "In": 5, "O": 59, "Sn": 11, "Zn": 19}, "density_g_per_cm3": 6.054, "youngs_modulus_gpa": 100.605, "mean_coordination": 4.81, "mean_bond_length_angstrom": 2.01, "formation_energy_ev_per_atom": -1.715, "bulk_modulus_gpa": 100.512, "shear_modulus_gpa": 37.731, "failures": [], "structure_from_the_learned_potential": {"cubic_cell_side_angstrom": 10.793, "positions_angstrom": {"Ga": [[0.444, 0.86, 1.577], [9.476, 9.008, 0.45], [5.956, 0.053, 10.767], [9.516, 3.992, 9.738], [7.5, 6.136, 9.28], [1.125, 1.783, 9.663], [1.986, 4.107, 2.507]], "In": [[10.056, 3.127, 3.556], [10.105, 6.119, 4.358], [10.109, 9.299, 3.272], [10.242, 6.7, 8.107], [5.793, 3.505, 5.586]], "O": [[8.166, 7.369, 7.911], [1.011, 10.466, 2.918], [3.656, 5.838, 3.54], [7.886, 4.45, 10.644], [1.339, 10.098, 5.776], [3.416, 8.592, 1.413], [2.517, 4.009, 7.799], [8.168, 7.139, 10.675], [3.12, 8.918, 9.559], [9.84, 5.225, 2.405], [1.336, 0.353, 0.077], [5.659, 3.398, 3.568], [4.435, 4.973, 6.292], [9.611, 10.747, 1.433], [10.607, 3.265, 7.316], [0.313, 8.193, 0.693], [10.152, 2.236, 10.09], [0.52, 8.439, 8.207], [1.921, 0.909, 8.25], [3.081, 6.264, 9.44], [3.036, 7.511, 6.505], [3.744, 3.537, 1.821], [0.422, 6.021, 6.339], [4.371, 0.853, 10.337], [4.954, 3.726, 9.605], [6.952, 5.709, 2.614], [10.49, 1.452, 4.727], [7.357, 1.316, 0.096], [4.458, 10.279, 7.304], [0.631, 7.678, 3.753], [5.652, 6.484, 8.964], [7.601, 9.912, 6.411], [0.956, 2.485, 2.36], [3.377, 8.585, 4.128], [9.691, 0.504, 7.582], [8.58, 7.52, 4.894], [2.281, 2.434, 5.517], [1.824, 5.656, 1.491], [7.512, 1.968, 5.944], [8.037, 2.691, 8.584], [5.56, 10.35, 4.787], [5.869, 7.659, 5.65], [6.056, 8.458, 2.933], [5.714, 0.357, 1.967], [10.752, 5.442, 10.001], [4.985, 2.148, 6.913], [2.023, 3.148, 10.431], [5.218, 6.36, 0.912], [9.224, 4.324, 5.048], [8.713, 8.322, 2.027], [8.42, 2.624, 2.455], [5.982, 8.929, 0.061], [1.088, 4.482, 4.159], [6.779, 0.077, 8.707], [8.88, 5.078, 8.339], [3.385, 0.705, 3.434], [7.051, 4.736, 6.626], [8.434, 10.385, 3.931], [9.0, 9.761, 9.698]], "Sn": [[1.23, 4.124, 6.205], [8.684, 0.912, 9.285], [4.424, 7.659, 10.419], [6.991, 7.443, 1.473], [6.107, 0.495, 6.754], [4.279, 5.036, 8.264], [1.612, 0.82, 4.498], [7.124, 8.965, 4.641], [8.673, 3.54, 6.826], [4.459, 9.789, 2.954], [5.065, 5.012, 2.471]], "Zn": [[7.384, 6.574, 6.24], [1.686, 8.247, 5.305], [9.02, 0.588, 5.692], [3.808, 2.627, 10.753], [1.836, 5.025, 10.33], [4.709, 1.926, 2.798], [2.287, 7.752, 8.208], [4.286, 8.999, 5.956], [0.518, 10.298, 7.53], [1.864, 9.292, 0.329], [7.777, 9.173, 8.246], [10.697, 6.322, 1.081], [7.919, 0.818, 2.174], [3.113, 2.104, 7.244], [3.541, 10.708, 8.901], [4.26, 6.566, 5.224], [6.679, 3.035, 9.963], [8.15, 4.388, 1.798], [2.482, 7.267, 2.681]]}}, "structure_relaxed_by_dft": {"cubic_cell_side_angstrom": 10.77, "positions_angstrom": {"Ga": [[0.429, 0.875, 1.549], [9.452, 8.962, 0.44], [5.946, 0.05, 10.737], [9.499, 3.993, 9.741], [7.487, 6.105, 9.273], [1.107, 1.793, 9.604], [1.999, 4.112, 2.514]], "In": [[10.034, 3.128, 3.545], [10.078, 6.114, 4.354], [10.102, 9.291, 3.262], [10.215, 6.694, 8.101], [5.8, 3.491, 5.562]], "O": [[8.146, 7.347, 7.904], [1.02, 10.446, 2.883], [3.631, 5.797, 3.513], [7.84, 4.463, 10.616], [1.311, 10.064, 5.742], [3.42, 8.572, 1.411], [2.514, 4.011, 7.778], [8.174, 7.138, 10.658], [3.121, 8.901, 9.536], [9.815, 5.207, 2.41], [1.328, 0.361, 0.048], [5.667, 3.387, 3.543], [4.431, 4.954, 6.25], [9.577, 10.717, 1.422], [10.604, 3.257, 7.309], [0.329, 8.174, 0.684], [10.117, 2.235, 10.101], [0.515, 8.427, 8.184], [1.916, 0.908, 8.205], [3.081, 6.254, 9.422], [3.03, 7.465, 6.502], [3.748, 3.52, 1.8], [0.421, 6.027, 6.331], [4.354, 0.852, 10.323], [4.93, 3.723, 9.568], [6.939, 5.708, 2.632], [10.463, 1.441, 4.7], [7.337, 1.33, 0.104], [4.448, 10.256, 7.295], [0.632, 7.657, 3.739], [5.644, 6.478, 8.94], [7.596, 9.895, 6.41], [0.966, 2.485, 2.363], [3.375, 8.547, 4.129], [9.679, 0.539, 7.578], [8.565, 7.501, 4.908], [2.272, 2.434, 5.486], [1.824, 5.652, 1.481], [7.497, 1.96, 5.927], [8.006, 2.68, 8.568], [5.554, 10.335, 4.785], [5.854, 7.638, 5.643], [6.057, 8.449, 2.932], [5.711, 0.349, 1.965], [10.726, 5.448, 9.994], [4.976, 2.148, 6.894], [2.0, 3.146, 10.404], [5.218, 6.342, 0.906], [9.203, 4.312, 5.049], [8.713, 8.278, 2.047], [8.411, 2.612, 2.436], [5.983, 8.9, 0.066], [1.088, 4.496, 4.157], [6.751, 0.077, 8.703], [8.875, 5.059, 8.318], [3.386, 0.7, 3.427], [7.029, 4.715, 6.642], [8.418, 10.359, 3.921], [8.978, 9.738, 9.668]], "Sn": [[1.236, 4.128, 6.189], [8.662, 0.911, 9.282], [4.416, 7.641, 10.396], [6.982, 7.43, 1.475], [6.094, 0.495, 6.746], [4.275, 5.038, 8.223], [1.608, 0.817, 4.473], [7.117, 8.944, 4.644], [8.662, 3.523, 6.824], [4.45, 9.761, 2.954], [5.059, 4.995, 2.448]], "Zn": [[7.353, 6.549, 6.25], [1.669, 8.2, 5.315], [9.008, 0.577, 5.683], [3.782, 2.622, 10.721], [1.834, 5.023, 10.306], [4.711, 1.914, 2.777], [2.278, 7.731, 8.202], [4.266, 8.971, 5.958], [0.507, 10.274, 7.51], [1.866, 9.287, 0.329], [7.752, 9.143, 8.239], [10.675, 6.312, 1.093], [7.885, 0.806, 2.19], [3.108, 2.103, 7.213], [3.52, 10.693, 8.884], [4.245, 6.549, 5.185], [6.641, 3.022, 9.942], [8.122, 4.38, 1.797], [2.457, 7.257, 2.672]]}}, "run_times": ["melt and quench on the learned potential PET-MAD-S 1.6 (with VASP's single points, to correct its pressure), 6 runs (101 to 103 atoms): 1,958 to 4,802 s each on 16 vCPUs (AMD EPYC, Intel Xeon).", "r²SCAN+rVV10 relaxation in VASP, 6 runs (101 to 103 atoms): 630 to 2,964 s each on 16 vCPUs (AMD EPYC, Intel Xeon).", "r²SCAN response to a field in VASP, 4 runs (101 to 103 atoms): 3,022 to 4,327 s each on 16 vCPUs (AMD EPYC).", "r²SCAN+rVV10 force constants in VASP, 4 runs (101 to 103 atoms): 1,613 to 2,412 s each on 16 vCPUs (AMD EPYC, Intel Xeon).", "r²SCAN+rVV10 elastic constants in VASP, 6 runs (101 to 103 atoms): 2,625 to 3,813 s each on 16 vCPUs (AMD EPYC, Intel Xeon).", "HSE06 levels in VASP, 4 runs (101 to 103 atoms): 305 to 472 s each on 16 vCPUs (AMD EPYC).", "r²SCAN optical spectrum in VASP, 4 runs (101 to 103 atoms): 2,181 to 2,426 s each on 16 vCPUs (AMD EPYC)."]}